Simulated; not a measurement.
{"formula": "C16H14Br2N2", "space_group": "P2_1/c", "property": "relaxed structure and formation energy", "method": {"name": "r²SCAN+rVV10", "program": "dft", "known_error": "On molecular and organic crystals with hydrogen in our tests, none with a Hubbard U, it put 14 formation energies 0.1 eV per atom below their measured enthalpies, and made volumes 5% too small, on average. Its competing phases and elements may have used any of our builds. Put on one zero, their energies agreed within 0.13 meV per atom in nine of ten, but about one magnetic run in fifty ended in another state."}, "notes": ["The hull is built from a list of measured and predicted phases of these elements, in the same method. Most of those were relaxed by a learned potential and then loosely by DFT, which in a few left the potential's cell as it was.", "The formation energy leaves out zero-point energy, which matters with so much hydrogen.", "The cohesive energy is relative to free atoms, and not to free molecules.", "An organic compound can lie far above the hull and still keep, since its bonds change only over high barriers.", "The groups are judged by their atoms' distances, and leave out bonds to metals.", "A label such as C1 counts that element's sites, in the structure's order.", "The formation energy is relative to graphite, H₂ molecules, N₂ molecules and solid Br₂.", "Our list of phases has no other structure of this formula, so none was compared.", "In a crystal of molecules, the gap in r²SCAN+rVV10 was typically 35 to 45% narrower than by G₀W₀ in our tests."], "values": {"formation_energy_eV_per_atom": 0.023, "energy_above_hull_meV_per_atom": 291, "cohesive_energy_eV_per_atom": 4.94, "band_gap_eV": 3.25, "gap_is_direct": false, "least_direct_gap_eV": 3.27, "density_g_per_cm3": 1.85, "volume_Å3_per_atom": 10.41, "magnetic_order": "none", "covalent_groups_of_non_metals_per_formula_unit": {"C16H14Br2N2": 1}, "dimensions_of_bonding": 0, "is_polar": false, "nearest_neighbours_Å": {"C–H": 1.08, "C–N": 1.27, "C–C": 1.39, "C–Br": 1.9}, "neighbours": {"C1": "2 H at 1.10 Å (107° apart), 1 N at 1.45 Å and 1 C at 1.53 Å (N–C–C 111°)", "C2": "1 H at 1.10 Å, 1 N at 1.27 Å and 1 C at 1.46 Å (N–C–C 123°)", "C3, C5, C6 and C8": "1 H at 1.08 Å and 2 C at 1.39 to 1.40 Å (C–C–C 119 to 121°)", "C4": "3 C (2 at 1.40 and 1 at 1.46 Å)", "C7": "2 C at 1.39 Å (122° apart) and 1 Br at 1.90 Å", "H1, H2, H3, H4, H5, H6 and H7": "1 C at 1.08 to 1.10 Å", "N": "2 C at 1.27 and 1.45 Å (117° apart)", "Br": "1 C at 1.90 Å"}, "lowest_mixture_of_other_formulas": [{"formula": "C", "share_of_atoms": 0.426}, {"formula": "NH4Br", "space_group": "P-43m", "share_of_atoms": 0.353, "formation_energy_eV_per_atom": -0.6, "structure_is_from": "the Materials Project"}, {"formula": "CH4", "space_group": "I-43m", "share_of_atoms": 0.221, "formation_energy_eV_per_atom": -0.258, "structure_is_from": "the Materials Project"}], "energy_above_that_mixture_meV_per_atom": 291}, "structure": {"cell": {"a": 13.656, "b": 7.329, "c": 7.119, "beta": 96.64}, "sites": [["C", "4e", 0.0265, 0.0804, 0.4602], ["C", "4e", 0.1612, 0.0689, 0.2898], ["C", "4e", 0.1709, 0.5435, 0.4587], ["C", "4e", 0.2152, 0.0338, 0.1276], ["C", "4e", 0.2259, 0.5757, 0.3101], ["C", "4e", 0.3143, 0.0849, 0.1411], ["C", "4e", 0.3248, 0.5255, 0.3294], ["C", "4e", 0.3694, 0.0583, 0.9918], ["H", "4e", 0.0275, 0.6875, 0.0843], ["H", "4e", 0.0797, 0.1395, 0.5712], ["H", "4e", 0.0928, 0.5754, 0.4433], ["H", "4e", 0.2039, 0.1388, 0.4094], ["H", "4e", 0.193, 0.6392, 0.1806], ["H", "4e", 0.3486, 0.1471, 0.2703], ["H", "4e", 0.4454, 0.1024, 1.0024], ["N", "4e", 0.0713, 0.026, 0.2942], ["Br", "4e", 0.4016, 0.5724, 0.1284]], "relaxed_in": "r²SCAN+rVV10", "before_relaxation": {"source": "a measured one from the Crystallography Open Database", "space_group": "P2_1/c", "cell": {"a": 13.842, "b": 7.48, "c": 7.153, "beta": 95.69}, "sites": [["C", "4e", 0.0252, 0.0803, 0.4604], ["C", "4e", 0.1597, 0.0708, 0.2901], ["C", "4e", 0.1724, 0.5432, 0.4623], ["C", "4e", 0.2151, 0.0348, 0.1284], ["C", "4e", 0.2277, 0.5762, 0.3151], ["C", "4e", 0.3125, 0.0851, 0.1402], ["C", "4e", 0.3251, 0.5259, 0.3315], ["C", "4e", 0.3681, 0.0568, 0.9915], ["H", "4e", 0.0274, 0.677, 0.082], ["H", "4e", 0.07, 0.141, 0.553], ["H", "4e", 0.1068, 0.5727, 0.451], ["H", "4e", 0.1909, 0.1283, 0.3944], ["H", "4e", 0.2001, 0.6316, 0.2063], ["H", "4e", 0.3408, 0.1385, 0.2496], ["H", "4e", 0.4327, 0.0927, 0.9995], ["N", "4e", 0.0714, 0.0271, 0.2936], ["Br", "4e", 0.4013, 0.5735, 0.1306]]}}, "measured": ["Measured at 100 K: a = 13.842 Å, b = 7.480 Å, c = 7.153 Å and β = 95.69° (Fun et al., Acta Crystallographica E, 2008; COD 2218862). The relaxed volume is 4.0% smaller. In the measured cell, the relaxed fractional coordinates put every atom but H within 0.05 Å of its measured place, and every H within 0.22 Å. A measured place of H is often rough, above all where it was found with X-rays, which hardly see H and put it too near the atom that it is bonded to."], "notes_on_the_results": {"notes": ["DFT reaches this structure both by itself and after a learned potential has taken the relaxation's first steps. No distortion of lower symmetry was looked for, except any that an order of spins or orbitals brings, so the crystal may be unstable against one.", "The strongest bonds, judged by their lengths, form separate C₁₆H₁₄N₂Br₂ groups, and the shortest contact between those is H–H at 2.12 Å. Between atoms other than H it is C–C at 3.49 Å.", "No moments survive from a start with parallel spins.", "The band gap is indirect, from Γ to a point near k = (0.5, 0.33, 0). The least direct gap lies at Γ. Here k is in the reciprocal axes of the conventional cell."]}, "run_times": {"relaxation_and_ground_state": ["The learned potential PET-MAD, first guess at the structure, which DFT may not use (68 atoms): 33 s on 4 vCPUs (Intel Xeon).", "r²SCAN+rVV10 single point, 2 runs (68 atoms, 18 k-points, spin-polarised): 15 to 17 s each on 16 vCPUs (AMD EPYC).", "r²SCAN+rVV10 relaxation, 4 runs (68 atoms): from 13 s (18 k-points, 2 steps) to 33 s (18 k-points, 13 steps) on 16 vCPUs (AMD EPYC), summing to 80 s.", "r²SCAN+rVV10 single point with band energies, 2 runs (68 atoms, 18 k-points): 11 s (bands at 14 k-points) and 20 s (bands at 43 k-points) on 16 vCPUs (AMD EPYC).", "Together these used 40 vCPU-minutes."]}}